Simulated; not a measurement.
{"formula": "Ca3Cr2Si4O14", "space_group": "C2/c", "property": "magnetic ground state among collinear orders", "method": {"name": "r²SCAN+U (U = 1 eV on Cr)", "program": "dft", "known_error": "On oxides and halides with a U in our tests, it told rightly whether a magnet has a net moment or is an antiferromagnet in 158 of 184, missed measured ordered moments by 0.3 μB on average, and gave an order to 10 of 11 that really have none. Its competing phases and elements may have used any of our builds. Put on one zero, their energies agreed within 0.13 meV per atom in nine of ten, but about one magnetic run in fifty ended in another state."}, "notes": ["The moments are spins alone, and a site's is that within a sphere whose radius is about 0.4 of its atom's shortest bond.", "A label such as Cr1 counts that element's sites, in the structure's order.", "In our tests on oxides, the gap in r²SCAN with a U missed measured ones by 0.5 eV on average, and was about as often too wide as too narrow."], "caution": "Some of these results are doubtful; see the notes after them.", "values": {"magnetic_order": "ferrimagnetic", "kind_of_order_is_decided_in_this_method": true, "net_moment_μB_per_formula_unit": 0.0, "site_moments_μB": {"Cr1": 2.34, "Cr2": -2.34}, "list_of_orders": [{"order": "spins opposed in all of the Cr1–Cr2 pairs at 2.96 Å, none of the Cr1–Cr1 pairs at 5.01 Å, none of the Cr1–Cr2 pairs at 6.52 Å and half of the Cr2–Cr2 pairs at 7.04 Å", "energy_meV_per_magnetic_atom": -5.1}, {"order": "spins opposed in all of the Cr1–Cr2 pairs at 2.96 Å, none of the Cr1–Cr1 pairs at 5.01 Å, all of the Cr1–Cr2 pairs at 6.52 Å and all of the Cr2–Cr2 pairs at 7.04 Å", "energy_meV_per_magnetic_atom": -5.1}, {"order": "the ground state's order (spins opposed in all of the Cr1–Cr2 pairs at 2.96 Å, none of the Cr1–Cr1 pairs at 5.01 Å, all of the Cr1–Cr2 pairs at 6.52 Å and none of the Cr2–Cr2 pairs at 7.04 Å)", "energy_meV_per_magnetic_atom": -5.1}, {"order": "parallel spins", "energy_meV_per_magnetic_atom": 0}]}, "structure": {"cell": {"a": 16.971, "b": 7.579, "c": 10.002, "beta": 124.21}, "sites": [["Ca", "4e", 0, 0.3356, 0.25], ["Ca", "8f", 0.2015, 0.0309, 0.4628], ["Cr", "4a", 0, 0, 0], ["Cr", "4e", 0, 0.7953, 0.25], ["Si", "8f", 0.1278, 0.3357, 0.6526], ["Si", "8f", 0.1718, 0.2934, 0.149], ["O", "8f", 0.0574, 0.4064, 0.6984], ["O", "8f", 0.0718, 0.0285, 0.7285], ["O", "8f", 0.0856, 0.1959, 0.5049], ["O", "8f", 0.0915, 0.1732, -0.0003], ["O", "8f", 0.1638, 0.4989, 0.0882], ["O", "8f", 0.1805, 0.288, 0.3161], ["O", "8f", 0.2278, 0.2755, 0.8259]], "relaxed_in": "r²SCAN+U (U = 1 eV on Cr)", "starting_structure": "a calculated one from the Materials Project"}, "ground_state": {"method": "r²SCAN+U", "program": "dft", "energy_above_hull_meV_per_atom": 57}, "notes_on_the_results": {"notes": ["By their coarse meshes of k-points, the list's energies can be several meV off.", "Its opposed Cr moments are equal, as in an antiferromagnet, and it counts as ferrimagnetic only because no symmetry relates their sites. Spins are opposed in all of the Cr1–Cr2 pairs at 2.94 Å.", "This is the lowest state found from 12 collinear starts. The list's distances and energies, per Cr, are from rougher runs with fewer k-points, on the structure relaxed from parallel spins. With the two compared states relaxed and with the full k-points, this state lies 6.7 meV per Cr below parallel spins. The list leaves out further states, from −3.3 up."]}}